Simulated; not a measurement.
{"film": "amorphous InGaZnO₄", "defect": "one added H", "method": "Plane-wave PAW DFT in VASP 6.6.1, with the potentials In_d, Ga_d_GW, Zn, O and H, at 450 eV, in a periodic amorphous cell of about 72 metal atoms, made self-consistent at the one k-point (¼, ¼, ¼). Each run begins with a rough one in PBEsol, which in a charged cell gives a BRMIX warning, as it starts from neutral atoms. Every run is a single point at a structure that r²SCAN relaxed in our DFT code, in a cell that a learned potential had quenched. A defect's structure is a minimum from a search about one site. It needn't be the lowest there, nor its charge the stable one. The cell has one defect for about 100 O, and a uniform background cancels any charge. Its O are matched to the perfect film's by the least movement, which also names any vacant site, and a distance from the defect is from the nearest of that site and its H. r²SCAN and LAK are meta-GGAs, and HSE06 is a screened hybrid. A hyperfine coupling, as ESR or ENDOR sees it, is between the cell's one unpaired electron and a nucleus, with the atoms at rest, scalar relativity and no spin–orbit coupling. It has an isotropic (Fermi contact) part and a dipolar one, and its principal values include both. The core's polarisation is included for O, and left out for the metals. The nuclear g-factors are 5.586 for ¹H, −0.758 for ¹⁷O, 1.231 for ¹¹⁵In, 1.344 for ⁶⁹Ga and 0.350 for ⁶⁷Zn, from PySCF's table. An atom's spin is that within its own sphere, so the atoms' spins add up to less than one, and H's small sphere holds only about 37% of a neutral H atom's. The spread is the share of the atoms over which the spin lies, by the participation ratio of their spins' sizes. The pattern's standard deviation is that in field of all the ESR lines together, resolved splittings included, from the couplings of all the cell's In, Ga and H, taken as those isotopes, over all directions, at a g of 2 and in a much greater field. It isn't one line's width, and where one nucleus gives most of it, ESR may see separate lines. In, Ga and Zn count as bonded to O within 2.65, 2.35 and 2.5 Å, and to H within 2.45, 2.2 and 2.25, and H to O within 1.3.", "film's_making": "The film is modelled by 8 cubic, periodic and stoichiometric cells of 168 atoms, with no surface and no hydrogen of their own. A learned potential cooled each from a melt, at 10 K/ps from 1,900 to 700 K, at no pressure. r²SCAN relaxed the cells to zero pressure, though a cube keeps a shear stress of about 1 GPa, and aged them: it put a vacancy (neutral, and +2) or a proton at each O, or a hydride beside each metal atom, relaxed, undid that and relaxed again, and kept any form that was over 0.04 eV lower with no O–O or metal–metal bond. A wider search can still find lower ones. A sputtered or ALD film isn't made so, and its structure may differ.", "known_errors": "Such a form is almost never the stable one, and many sites have none. Of about 2,100, 99% lay over the mean of the two neighbouring charges in HSE06, and a neutral H atom by 1.7 to 3.2 eV. In eight small radicals in r²SCAN, each element's largest principal values were on average within 3% of those of PySCF with all electrons. In another, whose spin lies in a p orbital of O, r²SCAN's isotropic part there was 50% too large, and HSE06's 4%. At a Zn with spin in its d shell, the core's term that is left out can exceed the isotropic coupling. In six defects' cells in r²SCAN, four k-points moved the largest isotropic coupling by at most 3%, though in three the gap closed, so a larger cell, which wasn't tried, might not hold the electron so. LAK's and HSE06's values are at r²SCAN's structure, and would differ at their own. No second code has repeated a film.", "lab_check": "Against the largest principal values at ten nuclei, of interstitial Zn in ZnSe, H in CaF₂, muonium in MgO and the radicals ZnH, GaO and InO, HSE06's median miss was 5%, with eight within 30%, which passes our bars of 15% and three quarters. r²SCAN's was 5%, and LAK's 6%. But the only Ga and In among them, in GaO and InO, were 46 and 68% too small in HSE06, 30 and 44% in r²SCAN, and 10 and 12% in LAK. We found no measured coupling of a vacancy, or in a film.", "series": "Hyperfine couplings: added H atoms in amorphous InGaZnO₄", "cell": {"name": "cell 8, site 121", "atoms_with_no_defect": "In24 Ga24 Zn24 O96", "side_Å": 12.92, "film's_density_g/cm³": 5.84}, "charge": "0", "hydrogen_is": "H on metal", "about_this_form": ["This form is a minimum in r²SCAN, but not in HSE06. Relaxing it in HSE06 in our DFT code led to another structure, with a move of 1.5 Å and a formation energy about 2.3 eV lower, whose highest electron lies in the conduction band. All values here, HSE06's included, are at r²SCAN's structure."], "electrons": "one fewer than O²⁻, OH⁻, H⁻ and H₂ need, as with a neutral H atom or a hole on O", "spin's_spread": {"r²SCAN": 0.054, "LAK": 0.056, "HSE06": 0.043}, "atom_with_the_most_spin_in_its_sphere": {"r²SCAN": "H 168", "LAK": "H 168", "HSE06": "H 168"}, "nuclei,_which_are_any_H_and_the_atoms_with_the_most_spin_or_contact_density": [{"nucleus": "¹H of atom 168", "neighbours_(and_how_many_O_each_metal_has)": "Zn at 1.71 Å (4 O), In at 2.21 Å (5 O); nearest O at 2.57 and 2.63 Å", "spin_in_s,_p_and_d": {"r²SCAN": "0.181 0.000 0.000", "LAK": "0.176 0.000 0.000", "HSE06": "0.215 0.000 0.000"}, "isotropic_coupling_MHz": {"HSE06": 816}, "principal_values_MHz": {"HSE06": [812, 814, 820]}}, {"nucleus": "¹⁷O of atom 121", "neighbours_(and_how_many_O_each_metal_has)": "Ga at 1.81 Å (4 O), Zn at 1.92 Å (4 O), Zn at 2.04 Å (5 O)", "from_the_defect_Å": 2.57, "in_the_perfect_film": "Ga at 1.80 Å (4 O), Zn at 1.92 Å (4 O), Zn at 1.98 Å (5 O)", "moved_from_there_Å": 0.28, "spin_in_s,_p_and_d": {"r²SCAN": "0.002 0.121 0.000", "LAK": "0.003 0.124 0.000", "HSE06": "0.003 0.131 0.000"}, "isotropic_coupling_MHz": {"HSE06": -11.6}, "principal_values_MHz": {"HSE06": [13.5, 13.6, -61.8]}}, {"nucleus": "⁶⁷Zn of atom 70", "neighbours": "O at 1.92, 1.98, 1.99 and 2.03 Å; H at 1.71 Å; nearest metal Zn at 2.92 Å", "from_the_defect_Å": 1.71, "in_the_perfect_film": "O at 1.92, 1.96, 1.97 and 2.10 Å; nearest metal Zn at 2.95 Å", "moved_from_there_Å": 0.09, "spin_in_s,_p_and_d": {"r²SCAN": "-0.015 -0.002 0.103", "LAK": "-0.016 -0.005 0.112", "HSE06": "-0.016 0.001 0.091"}, "isotropic_coupling_MHz": {"HSE06": -70.6}, "principal_values_MHz": {"HSE06": [-47.1, -76.7, -88.1]}}, {"nucleus": "¹⁷O of atom 73", "neighbours_(and_how_many_O_each_metal_has)": "Ga at 1.88 Å (4 O), Zn at 1.99 Å (4 O), Zn at 2.00 Å (4 O), Zn at 2.05 Å (4 O)", "from_the_defect_Å": 2.63, "in_the_perfect_film": "Ga at 1.87 Å (4 O), Zn at 1.97 Å (4 O), Zn at 2.00 Å (4 O), Zn at 2.03 Å (4 O)", "moved_from_there_Å": 0.09, "spin_in_s,_p_and_d": {"r²SCAN": "0.002 0.063 0.000", "LAK": "0.002 0.066 0.000", "HSE06": "0.002 0.063 0.000"}, "isotropic_coupling_MHz": {"HSE06": -14.3}, "principal_values_MHz": {"HSE06": [-1.7, -1.9, -39.2]}}, {"nucleus": "¹¹⁵In of atom 16", "neighbours": "O at 2.07, 2.10, 2.11, 2.19 and 2.61 Å; H at 2.21 Å; nearest metal Ga at 3.21 Å", "from_the_defect_Å": 2.21, "in_the_perfect_film": "O at 2.11, 2.12, 2.12, 2.12 and 2.28 Å; nearest metal Ga at 2.95 Å", "moved_from_there_Å": 0.15, "spin_in_s,_p_and_d": {"r²SCAN": "-0.004 0.004 0.012", "LAK": "-0.004 0.004 0.012", "HSE06": "-0.006 0.003 0.013"}, "isotropic_coupling_MHz": {"HSE06": -180}, "principal_values_MHz": {"HSE06": [-154, -191, -195]}}, {"nucleus": "⁶⁹Ga of atom 27", "neighbours": "O at 1.81, 1.84, 1.85 and 1.90 Å; nearest metal Zn at 3.05 Å", "from_the_defect_Å": 3.14, "in_the_perfect_film": "O at 1.80, 1.85, 1.87 and 1.88 Å; nearest metal Zn at 3.07 Å", "moved_from_there_Å": 0.04, "spin_in_s,_p_and_d": {"r²SCAN": "-0.002 -0.003 0.002", "LAK": "-0.002 -0.003 0.002", "HSE06": "-0.002 -0.003 0.001"}, "isotropic_coupling_MHz": {"HSE06": -31.1}, "principal_values_MHz": {"HSE06": [-30.0, -31.4, -31.9]}}, {"nucleus": "¹¹⁵In of atom 0", "neighbours": "O at 2.13, 2.13, 2.18, 2.20, 2.23 and 2.37 Å; nearest metal Ga at 2.99 Å", "from_the_defect_Å": 4.37, "in_the_perfect_film": "O at 2.11, 2.15, 2.19, 2.20, 2.23 and 2.40 Å; nearest metal Zn at 2.97 Å", "moved_from_there_Å": 0.06, "spin_in_s,_p_and_d": {"r²SCAN": "-0.001 -0.001 0.000", "LAK": "-0.001 -0.001 0.000", "HSE06": "-0.001 0.000 0.000"}, "isotropic_coupling_MHz": {"HSE06": -21.9}, "principal_values_MHz": {"HSE06": [-21.3, -22.0, -22.2]}}], "ESR_pattern's_standard_deviation_mT": {"whole": {"r²SCAN": 19.3, "LAK": 17.9, "HSE06": 23.9}, "without_the_nucleus_that_adds_most": {"r²SCAN": 13.2, "LAK": 13.1, "HSE06": 15.1}}, "run_times": ["r²SCAN single point with spin, and hyperfine couplings, in VASP (169 atoms): 2,624 s on 16 vCPUs (AMD EPYC).", "LAK single point with spin, and hyperfine couplings, in VASP (169 atoms): 2,618 s on 16 vCPUs (AMD EPYC).", "HSE06 single point with spin, and hyperfine couplings, in VASP (169 atoms): 4,121 s on 32 vCPUs (Intel Xeon)."]}